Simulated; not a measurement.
{"formula": "Nd3Pd5Sn5", "space_group": "C2/m", "property": "electric field gradients and quadrupole couplings", "method": {"name": "r²SCAN", "program": "our DFT code", "known_error": "In our tests on 74 crystals, 83 quadrupole couplings of various elements lay typically 10% from the measured ones, and within 25% four times in five, though small ones can be far off."}, "notes": ["The gradients are for atoms at rest. Vzz is the tensor's principal value of largest size. A coupling is the size of eQVzz/h, for the isotope's tabulated quadrupole moment Q (Stone, IAEA, INDC(NDS)-0833, 2021). A site's number counts its element's sites in the structure's order.", "Spin–orbit coupling is left out, which can move the gradients at and beside Sn. In our tests it moved some heavy elements' by next to nothing, and Bi's in Bi₂Se₃ by over half.", "In our tests on five metals of lanthanides with 4f in the core, each relaxed in both codes, our DFT code's and VASP's gradients at atoms other than the lanthanide and Pt differed by up to a quarter, and small ones and their asymmetries by more.", "Any hyperfine field from the 4f moments of Nd is left out.", "The remaining notes are on the crystal's structure and ground state.", "Nd is calculated as trivalent, with its 4f electrons held in the core, so their moment and levels are left out. Its PAW file is pslibrary's, regenerated with an added f projector that was set by agreement with VASP.", "The ground state's values with spin–orbit coupling are our DFT code's without it, plus the changes that VASP finds in r²SCAN, since our DFT code can't add it with our PAW files that hold 4f electrons in the core."], "caution": "Some of these results are doubtful; see the notes after them.", "structure": {"cell": {"a": 17.567, "b": 4.564, "c": 14.332, "beta": 99.27}, "sites": [["Nd", "4i", 0.1019, 0, 0.2143], ["Nd", "4i", 0.1356, 0, 0.5854], ["Nd", "4i", 0.1378, 0, 0.8725], ["Pd", "4i", 0.0348, 0, 0.3861], ["Pd", "4i", 0.2368, 0, 0.4288], ["Pd", "4i", 0.2398, 0, 0.0679], ["Pd", "4i", 0.2834, 0, 0.7603], ["Pd", "4i", 0.4913, 0, 0.0969], ["Sn", "2a", 0, 0, 0], ["Sn", "2d", 0, 0.5, 0.5], ["Sn", "4i", 0.2975, 0, 0.2608], ["Sn", "4i", 0.3475, 0, 0.596], ["Sn", "4i", 0.3506, 0, 0.948], ["Sn", "4i", 0.4688, 0, 0.2794]], "relaxed_in": "r²SCAN", "starting_structure": "a calculated one from the Materials Project"}, "values": {"sites": {"Nd1": {"Vzz_1e21_V_per_m2": null}, "Nd2": {"Vzz_1e21_V_per_m2": null}, "Nd3": {"Vzz_1e21_V_per_m2": null}, "Pd1": {"Vzz_1e21_V_per_m2": 6.05, "asymmetry": 0.12, "Vzz_axis": "towards a neighbouring Nd", "isotope": "105Pd", "quadrupole_coupling_size_MHz": 96.6, "highest_NQR_line_MHz": 28.9}, "Pd2": {"Vzz_1e21_V_per_m2": 2.72, "asymmetry": 0.75, "Vzz_axis": "at 57° to its shortest bond (to Sn)", "isotope": "105Pd", "quadrupole_coupling_size_MHz": 43.3, "highest_NQR_line_MHz": 11.9}, "Pd3": {"Vzz_1e21_V_per_m2": 1.29, "asymmetry": 0.66, "Vzz_axis": "at 56° to its shortest bond (to Sn)", "isotope": "105Pd", "quadrupole_coupling_size_MHz": 20.6, "highest_NQR_line_MHz": 5.77}, "Pd4": {"Vzz_1e21_V_per_m2": 2.07, "asymmetry": 0.04, "Vzz_axis": "towards a neighbouring Sn", "isotope": "105Pd", "quadrupole_coupling_size_MHz": 33.0, "highest_NQR_line_MHz": 9.91}, "Pd5": {"Vzz_1e21_V_per_m2": 3.51, "asymmetry": 0.25, "Vzz_axis": "at 89° to its shortest bond (to Sn)", "isotope": "105Pd", "quadrupole_coupling_size_MHz": 56.0, "highest_NQR_line_MHz": 16.6}, "Sn1": {"Vzz_1e21_V_per_m2": 21.0, "asymmetry": 0.79}, "Sn2": {"Vzz_1e21_V_per_m2": 21.7, "asymmetry": 0.06}, "Sn3": {"Vzz_1e21_V_per_m2": 13.5, "asymmetry": 0.56}, "Sn4": {"Vzz_1e21_V_per_m2": 14.6, "asymmetry": 0.31}, "Sn5": {"Vzz_1e21_V_per_m2": 9.53, "asymmetry": 0.53}, "Sn6": {"Vzz_1e21_V_per_m2": 10.6, "asymmetry": 0.52}}}, "ground_state": {"method": "r²SCAN", "program": "our DFT code", "energy_above_hull_meV_per_atom": 11, "magnetic_order_without_4f_moments": "none"}, "notes_on_the_results": {"notes": ["In 10²¹ V/m², Vzz comes out as +1.95 (asymmetry 0.85) at Nd1, −5.19 (asymmetry 0.69) at Nd2 and +6.33 (asymmetry 0.55) at Nd3. That isn't given as a value, since the 4f electrons are frozen as a round shell, which leaves out their own gradient.", "At Pd3, a coarser mesh of k-points changes the gradient by 8%.", "At Pd4, a coarser mesh of k-points changes the gradient by 5%.", "At Pd5, a coarser mesh of k-points changes the gradient by 13%.", "By Löwdin's projections, Pd1's d orbitals hold 9.34 electrons, and dxy + dx²−y² − (dxz + dyz)/2 − dz² is −0.01, with z along the axis of Vzz; Pd2's d orbitals hold 9.37 electrons, and dxy + dx²−y² − (dxz + dyz)/2 − dz² is +0.02, with z along the axis of Vzz; Pd5's d orbitals hold 9.36 electrons, and dxy + dx²−y² − (dxz + dyz)/2 − dz² is −0.04, with z along the axis of Vzz. These counts move charge from anions to cations, so they compare only between sites with like neighbours, and to about 0.03 electron. A positive imbalance makes Vzz more positive, but uneven p orbitals, which aren't counted, often outweigh it.", "The gradient at Pd1, Pd2, Pd3, Pd4 and Pd5 is what is left of large parts that cancel. In our repeats of gradients over 0.3 × 10²¹ V/m² that passed our other checks, our DFT code's and VASP's sizes differed by over a quarter at 3 of 36 sites of Pd and 12 of 55 of Pt.", "At Sn1, Sn2, Sn3, Sn4, Sn5 and Sn6, a coarser mesh of k-points may change the gradient by up to a quarter, or by 0.04 × 10²¹ V/m² where it is small.", "Where the asymmetry is near 1, Vzz's sign and axis say little."]}, "run_times": {"this_property": ["Our DFT code, r²SCAN single point with electric field gradients, 2 runs (26 atoms): 37 s (108 k-points) and 78 s (225 k-points) on 16 vCPUs (AMD EPYC).", "Our DFT code, r²SCAN single point (26 atoms, 180 k-points): 77 s on 16 vCPUs (AMD EPYC).", "Together these used 51 vCPU-minutes."]}}